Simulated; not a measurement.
{"formula": "Ag5MnTe6", "space_group": "C2/m", "property": "magnetic ground state among collinear orders", "method": {"name": "r²SCAN+rVV10", "program": "dft", "known_error": "On metals of V to Ni other than oxides and halides in our tests, it told rightly whether a magnet has a net moment or is an antiferromagnet in 82 of 96, made strong magnets' net moments 14% too large on average, and gave moments to 13 of 22 that have no magnetic order. Its competing phases and elements may have used any of our builds. Put on one zero, their energies agreed within 0.13 meV per atom in nine of ten, but about one magnetic run in fifty ended in another state."}, "notes": ["The moments are spins alone, and a site's is that within a sphere whose radius is about 0.4 of its atom's shortest bond.", "A label such as Te1 counts that element's sites, in the structure's order.", "The values with spin–orbit coupling rest on a further run, with no atom moved and the spins started along c. All the others leave it out.", "The polarisation is averaged over about 0.1 eV.", "Moments that are too large can reverse the polarisation's sign, as they do in iron.", "In our tests, without rVV10, r²SCAN made most magnetic metals' net moments too large, a few by over half. A weak moment can be several times too large, and even a large one may not be real."], "caution": "Some of these results are doubtful; see the notes after them.", "structure": {"cell": {"a": 7.077, "b": 12.287, "c": 7.13, "beta": 110.04}, "sites": [["Ag", "2a", 0, 0, 0], ["Ag", "4g", 0, 0.3366, 0], ["Ag", "4h", 0, 0.1694, 0.5], ["Mn", "2d", 0, 0.5, 0.5], ["Te", "4i", 0.2539, 0, 0.7285], ["Te", "8j", 0.2384, 0.3395, 0.7507]], "relaxed_in": "r²SCAN+rVV10", "starting_structure": "a calculated one from the Alexandria database"}, "values": {"magnetic_order": "ferromagnetic", "kind_of_order_is_decided_in_this_method": true, "net_moment_μB_per_formula_unit": 3.72, "magnetisation_T": 0.15, "site_moments_μB": {"Mn": 4.0, "Te1": -0.05, "Te2": -0.06}, "spin_polarisation_at_fermi_level_percent": 4, "with_spin_orbit": {"sizes_of_spin_moments_μB": {"Mn": 4.01}, "net_spin_moment_μB_per_formula_unit": 3.6}, "without_it_on_the_same_k_points": {"sizes_of_spin_moments_μB": {"Mn": 4.0}, "net_spin_moment_μB_per_formula_unit": 3.79}, "list_of_orders": [{"order": "spins opposed in none of the Mn–Mn pairs at 7.09 Å and half at 7.13 Å", "energy_meV_per_magnetic_atom": -2.4}, {"order": "parallel spins", "energy_meV_per_magnetic_atom": 0}, {"order": "spins opposed in 2/3 of the Mn–Mn pairs at 7.09 Å and none at 7.13 Å", "energy_meV_per_magnetic_atom": 16.0}, {"order": "spins opposed in none of the Mn–Mn pairs at 7.09 Å and all at 7.13 Å", "energy_meV_per_magnetic_atom": 17.9}]}, "ground_state": {"method": "r²SCAN+rVV10", "program": "dft", "energy_above_hull_meV_per_atom": 42}, "notes_on_the_results": {"notes": ["By their coarse meshes of k-points, the list's energies can be several meV off.", "This is the lowest state found from seven collinear starts. The list's distances and energies, per Mn, are from rougher runs with fewer k-points, on the structure relaxed from parallel spins. With the two compared states relaxed and with the full k-points, the best other state of short period (spins opposed in 2/3 of the pairs at 7.09 Å and none at 7.13 Å) lies 4.8 meV per Mn higher. An order that turns over less often, as with two layers up and two down, or unevenly, as with one spin in four, lies closer to parallel spins, at +4.3 meV per Mn with the full k-points, but isn't counted as the best other state. The list leaves out further states, from +19.7 up."]}}